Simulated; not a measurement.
{"formula": "Cs2CeAsS3Cl2", "space_group": "Pnma", "property": "lattice thermal conductivity", "of": {"temperature_K": 600}, "method": {"name": "the phonons' Boltzmann equation by relaxation times, with three-phonon and isotope scattering but none by spins, and wave-like tunnelling between branches, on forces from r²SCAN+rVV10", "program": "The DFT code and phono3py 4.13, with our own scripts for the force constants", "known_error": "In our tests near 300 K, some in PBEsol, crystals that were too anharmonic for this method or had imaginary modes came out at 0.3 to 4 times the measured value."}, "notes": ["The crystal is taken as perfectly ordered, and any mixing of its elements on one kind of site, as in a solid solution, would usually lower the conductivity, and greatly if their masses differ widely.", "The forces are those of the ferromagnetic state that was calculated, at 0 K. Heat that the spins carry is left out, and so is their scattering of phonons. That scattering would lower the lattice's part, above all where the spins are disordered. In our test at 300 K, MnF₂, MnO and MnTe, and NiO and Fe₂O₃ with a U, came out at 0.7 to 1.4 times their measured conductivities, but Cr₂O₃ at 3.4 times.", "An element's sites are numbered in the order in which the structure lists them.", "The remaining notes are on the crystal's structure and ground state.", "r²SCAN leaves the 4f electron of trivalent Ce at the Fermi level, which can make an insulator a metal. A partly filled 4f shell has several states in r²SCAN, and a calculation can end in one that is up to 0.1 eV per atom above the lowest.", "r²SCAN+rVV10 can choose the wrong magnetic order, or give one to a crystal that really has none."], "caution": "Some of these results are doubtful; see the notes after them.", "structure": {"cell": {"a": 17.655, "b": 6.579, "c": 9.362}, "sites": [["Cs", "4c", 0.0712, 0.25, 0.0415], ["Cs", "4c", 0.2797, 0.25, 0.3388], ["Ce", "4c", 0.4401, 0.25, 0.934], ["As", "4c", 0.1368, 0.25, 0.6282], ["S", "4c", 0.0914, 0.25, 0.4044], ["S", "8d", 0.062, 0.5049, 0.7007], ["Cl", "4c", 0.2787, 0.25, 0.9707], ["Cl", "4c", 0.3918, 0.25, 0.6411]], "relaxed_in": "r²SCAN+rVV10", "starting_structure": "a calculated one from the Materials Project"}, "values": {"conductivity_W_per_m_K": null}, "ground_state": {"method": "r²SCAN+rVV10", "program": "dft", "energy_above_hull_meV_per_atom": 9, "magnetic_order": "ferromagnetic", "kind_of_order_is_decided_in_this_method": false}, "notes_on_the_results": {"notes": ["The conductivity isn't settled, since the fitted force constants give imaginary phonons, among them one of 54i cm⁻¹ at Γ, moving the atoms mostly along b, with 59% of its kinetic energy on S (43% on S1 and 16% on S2) and 34% on Ce, so the crystal is probably unstable at 0 K in this method.", "With the imaginary modes simply left out, phono3py gives 0.31 W/(m K) at 600 K, as a mean over directions, with principal values from 0.20 to 0.38. That is by relaxation times and tunnelling, and without four-phonon scattering. It may be far off, and counts as no value. In our test in DFT, five real crystals with modes of up to 110i cm⁻¹ came out at 0.3 to 1.9 times their measured conductivities.", "Its stability wasn't tested further by a spectrum from frozen waves.", "The remaining notes are on the crystal's structure and ground state.", "The magnetic order is undecided, since the runs disagree on how the lowest states rank.", "The magnetic order is in doubt, since the runs that ranked the orders may have filled the orbitals differently.", "Beside the open 4f shell of trivalent Ce, the gap in r²SCAN+rVV10 usually opens at the 4f levels, and one of this size was typically a third of HSE06's in our tests."]}, "run_times": {"this_property": ["Drawing of randomly displaced supercells: 2 s on 4 vCPUs (AMD EPYC).", "r²SCAN+rVV10 single point, 42 runs (spin-polarised): from 77 s (108 atoms, 2 k-points) to 13 min (180 atoms, 2 k-points) on 16 vCPUs, summing to 3.5 h.", "r²SCAN+rVV10 single point, 2 runs (180 atoms, 2×2×2 k-mesh, spin-polarised): 12 min each on 32 vCPUs.", "PBEsol+U single point, 2 runs (36 atoms, 8 k-points, spin-polarised): 72 s to 5.7 min each on 4 vCPUs (AMD EPYC).", "PBEsol+U single point (36 atoms, 40 k-points, spin-polarised): 75 s on 16 vCPUs (AMD EPYC).", "PBEsol+U search for the lowest filling of the orbitals (36 atoms, 4 k-points, spin-polarised, light settings): 87 s on 4 vCPUs (AMD EPYC).", "PBEsol+U relaxation (36 atoms, 8 k-points, spin-polarised, 8 steps): 3.9 min on 16 vCPUs (AMD EPYC).", "PBEsol+U single point with band energies, 3 runs (36 atoms, 40 k-points, spin-polarised): from 73 s (bands at 13 k-points) to 2.2 min (bands at 39 k-points) on 16 vCPUs (AMD EPYC), summing to 4.8 min.", "PBEsol+U DFPT permittivity and Born charges with their ground state (36 atoms, 18 k-points, 384-point k-mesh for the field's response in a reduced basis, spin-polarised): 25 min on 32 vCPUs (Intel Xeon).", "phono3py, harmonic phonons, after a fit of force constants to given forces (36 atoms, 135 q-points): 3.0 min on 16 vCPUs (AMD EPYC).", "phono3py, phonon Boltzmann transport by relaxation times with three-phonon scattering, after a fit of force constants to given forces (36 atoms, 135 q-points): 7.4 min on 16 vCPUs (AMD EPYC).", "Together these used 88 vCPU-hours."]}}